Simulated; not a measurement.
{"formula": "Pr2(CN2)3", "space_group": "C2/m", "property": "effective masses", "method": {"name": "r²SCAN without spin–orbit coupling or phonons, as the bare bands' conductivity masses, averaged over each edge's carriers at 300 K", "program": "Our DFT code and BoltzTraP2 26.3.1", "known_error": "We have no test with 4f electrons in the core, and in our tests against HSE06 with spin–orbit coupling, r²SCAN's mean masses were 8% off for the electrons of 12 semiconductors and 13% off for the holes of nine, which were mostly too light."}, "notes": ["A carrier's mass is the harmonic mean over directions.", "The distance to the next band is the least at one k-point, among the states within 0.1 eV of the edge.", "Real 4f levels, which are left out, can lie within the gap, and then take the place of a band edge.", "Coordinates of k are in the reciprocal axes of the conventional cell.", "The remaining notes are on the crystal's structure and ground state.", "Pr is calculated as trivalent, with its 4f electrons held in the core, so their moment and levels are left out. Its PAW file is pslibrary's, regenerated with an added f projector that was set by agreement with VASP.", "The gap in r²SCAN is usually too narrow, but the 4f levels that are left out, above all Pr's and Tb's, can really lie inside a wide gap, and make the real one narrower still."], "caution": "The crystal's structure or ground state is in some doubt; see the notes after the results.", "values": {"electron_mass_mₑ": 0.8, "electron_masses_by_direction_mₑ": {"normal to the ab plane": 0.33, "along b": 2.3, "along a": 3.3}, "electron_density_of_states_mass_mₑ": 2.0, "effective_density_of_conduction_states_at_300_K_per_cm3": 7.2e+19, "conduction_bottom_at": "near k = (1, 0.35, 0)", "distance_to_the_next_conduction_band_eV": 1.09, "hole_mass_mₑ": 2.2, "hole_masses_by_direction_mₑ": {"at 3° from c": 0.88, "along b": 5.7, "at 3° from the normal to the bc plane": 20}, "hole_density_of_states_mass_mₑ": 4.3, "effective_density_of_valence_states_at_300_K_per_cm3": 2.2e+20, "valence_top_at": "zone-boundary point k = (1, 0, 0)", "distance_to_the_next_valence_band_eV": 0.35}, "structure": {"cell": {"a": 14.97, "b": 4.014, "c": 5.351, "beta": 96.3}, "sites": [["Pr", "4i", 0.1349, 0, 0.5737], ["C", "2a", 0, 0, 0], ["C", "4i", 0.3277, 0, 0.9044], ["N", "4i", 0.0108, 0, 0.23], ["N", "4i", 0.3109, 0, 0.6723], ["N", "4i", 0.3415, 0, 0.1318]], "relaxed_in": "r²SCAN", "starting_structure": "a calculated one, made by putting other elements into a structure from the Materials Project or the Crystallography Open Database and relaxing it with the learned potential PET-OMat"}, "ground_state": {"method": "r²SCAN", "program": "our DFT code", "energy_above_hull_meV_per_atom": 0, "magnetic_order_without_4f_moments": "none"}, "notes_on_the_results": {"notes": ["The remaining notes are on the crystal's structure and ground state.", "Learned potentials relaxed some other structures of this formula and put them higher, and DFT didn't calculate them, so one may still be lower."]}, "run_times": {"this_property": ["Our DFT code, r²SCAN single point with band energies (11 atoms, 64 k-points, bands at 94 k-points): 14 s on 4 vCPUs (Intel Xeon).", "Our DFT code, r²SCAN single point with band energies, 4 runs (11 atoms, 64 k-points): from 7 s (bands at 266 k-points) to 16 s (bands at 320 k-points) on 16 vCPUs (Intel Xeon), summing to 45 s.", "BoltzTraP2, band interpolation and Boltzmann transport (11 atoms, 3 bands, 606 irreducible k-points): 8 s on 4 vCPUs (AMD EPYC).", "Together these used 13 vCPU-minutes."]}}